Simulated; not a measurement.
{"formula": "K2SiTe3O12", "space_group": "R-3m", "property": "refractive index and optical absorption", "method": {"name": "r²SCAN by independent particles, moved to HSE06's gap, without excitons, local fields, phonons or spin–orbit coupling", "program": "dft", "known_error": "In our tests on 54 crystals with direct gaps over 1.2 eV, it missed the refractive index measured below the gap by 3% on average, while Abbe numbers were about a quarter too high, and absorption near the edge was often only half the measured."}, "notes": ["If p, d or f levels of Te form a band edge, spin–orbit coupling mixes them, which can brighten a weak or forbidden transition, though not one that parity forbids, and can shrink the spread between polarisations.", "The onsets share the error of HSE06's gap. In our tests on 150 semiconductors to which it gave 1 to 4 eV, HSE06 missed the measured gap by 0.3 eV on average, and was up to about 1 eV too narrow in ionic ones.", "The remaining notes are on the crystal's structure and ground state.", "The gap in r²SCAN is typically 20 to 30% too narrow, by our tests."], "structure": {"cell": {"a": 7.083, "c": 16.441}, "sites": [["K", "6c", 0, 0, 0.3642], ["Si", "3a", 0, 0, 0], ["Te", "9d", 0.5, 0, 0.5], ["O", "18h", 0.1221, 0.8779, 0.9418], ["O", "18h", 0.132, 0.868, 0.1996]], "relaxed_in": "r²SCAN", "starting_structure": "a guess, made by putting other elements into another crystal's structure, and relaxing or resizing it with learned potentials"}, "values": {"refractive_index_at_long_wavelengths": 1.81, "electronic_permittivity": 3.29, "refractive_index_at_589_nm": 1.85, "refractive_index_at_589_nm_by_polarisation": {"across c": 1.82, "along c": 1.9}, "birefringence_at_long_wavelengths": 0.07, "birefringence_at_589_nm": 0.076, "abbe_number": 31, "onset_of_direct_absorption_at_1_per_μm_eV": 3.88, "onset_above_band_gap_eV": 1.01, "onset_of_direct_absorption_at_10_per_μm_eV": 4.7, "direct_absorption_at_589_nm_per_μm": 0, "efficiency_of_an_ideal_solar_cell_0.5_μm_thick_by_direct_absorption_percent": 0.2}, "ground_state": {"method": "r²SCAN", "program": "dft", "energy_above_hull_meV_per_atom": 0, "magnetic_order": "none"}, "notes_on_the_results": {"notes": ["Every transition is moved up by 1.06 eV, which makes the least direct gap 3.01 eV, as in HSE06. The band gap in HSE06 is 2.87 eV, and without phonons nothing is absorbed between the two.", "The transition across r²SCAN's least direct gap, at Γ, is forbidden or nearly so: its Kane energy 2|p|²/m is under 0.01 eV. The first transition at that point whose mean Kane energy is 1 eV or more lies 0.91 eV higher.", "Direct absorption that is under 1 per μm, but can still matter in a thick piece, begins at the least direct gap of 3.01 eV.", "Some polarisation reaches 1 per μm at 3.86 eV, and at 4.20 eV all of them do, a spread of 0.33 eV. By axis, it is first reached at 3.86 eV across c and 4.20 eV along c.", "Up to 10 eV, the mean ε₂, smoothed by 0.1 eV, has a peak of 1.8 at 6.6 eV.", "Sunlight (AM1.5G) offers 2.6 mA/cm² above the band gap of 2.87 eV, of which a film 500 nm thick on a mirror, with no reflection at its front, absorbs 0.1 by direct transitions. With only the radiative loss of a perfect absorber with that gap, a film's efficiency would be 0.2%."]}, "run_times": {"this_property": ["HSE06 single point with band energies (18 atoms, 50 k-points, bands at 3 k-points): 21 s on 16 vCPUs (AMD EPYC).", "r²SCAN single point with independent-particle optics (18 atoms, 4×4×4 k-mesh, 124 bands, k·p interpolation between the k-points): 37 s on 4 vCPUs (AMD EPYC).", "r²SCAN single point with independent-particle optics (18 atoms, 4×4×4 k-mesh, 1 k-point for the optics, 26 empty bands): 12 s on 4 vCPUs (AMD EPYC).", "Together these used 8.9 vCPU-minutes."]}}